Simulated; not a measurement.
{"formula": "Na2AuSb2", "space_group": "C2/m", "property": "electric field gradients and quadrupole couplings", "method": {"name": "r²SCAN+rVV10", "program": "dft", "known_error": "These runs use's own PAW data, which differ from the ground state's."}, "notes": ["The gradients are for atoms at rest. Vzz is the tensor's principal value of largest size. A coupling is the size of eQVzz/h, for the isotope's tabulated quadrupole moment Q (Stone, IAEA, INDC(NDS)-0833, 2021). A site's number counts its element's sites in the structure's order.", "Spin–orbit coupling is left out, which can move the gradients at and beside Au and Sb. In our tests it moved some heavy elements' by next to nothing, and Bi's in Bi₂Se₃ by over half."], "caution": "Some of these results are doubtful; see the notes after them.", "structure": {"cell": {"a": 11.227, "b": 4.656, "c": 11.124, "beta": 117.67}, "sites": [["Na", "4i", 0.0005, 0, 0.3205], ["Na", "4i", 0.1871, 0, 0.1112], ["Au", "4i", 0.278, 0, 0.6633], ["Sb", "4i", 0.358, 0, 0.4465], ["Sb", "4i", 0.4782, 0, 0.1143]], "relaxed_in": "r²SCAN+rVV10", "starting_structure": "a calculated one from the Alexandria database"}, "values": {"sites": {"Na1": {"Vzz_1e21_V_per_m2": 0.3, "asymmetry": 0.86, "isotope": "23Na", "quadrupole_coupling_size_MHz": 0.742, "highest_NQR_line_MHz": 0.414}, "Na2": {"Vzz_1e21_V_per_m2": -0.14, "asymmetry": 0.41, "isotope": "23Na", "quadrupole_coupling_size_MHz": 0.362, "highest_NQR_line_MHz": 0.186}, "Au": {"Vzz_1e21_V_per_m2": 17.8, "asymmetry": 0.71, "Vzz_axis": "towards a neighbouring Sb", "isotope": "197Au", "quadrupole_coupling_size_MHz": 235, "highest_NQR_line_MHz": 127}, "Sb1": {"Vzz_1e21_V_per_m2": 18.1, "asymmetry": 0.09, "isotope": "121Sb", "quadrupole_coupling_size_MHz": 238, "highest_NQR_line_MHz": 71.2}, "Sb2": {"Vzz_1e21_V_per_m2": 23.2, "asymmetry": 0.29, "isotope": "121Sb", "quadrupole_coupling_size_MHz": 305, "highest_NQR_line_MHz": 90.0}}}, "ground_state": {"method": "r²SCAN+rVV10", "program": "dft", "energy_above_hull_meV_per_atom": 18, "magnetic_order": "none"}, "notes_on_the_results": {"notes": ["By Löwdin's projections in the DFT code, Au's d orbitals hold 9.72 electrons, and dxy + dx²−y² − (dxz + dyz)/2 − dz² is −0.03, with z along the axis of Vzz. These counts move charge from anions to cations, so they compare only between sites with like neighbours, and to about 0.03 electron. A positive imbalance makes Vzz more positive, but uneven p orbitals, which aren't counted, often outweigh it.", "The gradient at Au is less sure than the known error says. Those of linear gold(I) were 11 to 38% too small, and those of square-planar gold(III) up to 1.9 mm/s off, most of all where the measured one is near zero.", "At Na1, Na2, Sb1 and Sb2, a coarser mesh of k-points may change the gradient by up to a quarter, or by 0.04 × 10²¹ V/m² where it is small.", "Where the asymmetry is near 1, Vzz's sign and axis say little."]}, "run_times": {"this_property": ["r²SCAN+rVV10 single point with electric field gradients (10 atoms, 1,701 k-points): 77 s on 16 vCPUs (Intel Xeon).", "r²SCAN+rVV10 single point with electric field gradients on a coarser k-mesh as a check (10 atoms, 882 k-points): 2.0 min on 4 vCPUs (Intel Xeon).", "r²SCAN+rVV10 single point (10 atoms, 450 k-points): 41 s on 16 vCPUs (Intel Xeon).", "Together these used 40 vCPU-minutes."]}}